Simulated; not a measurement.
{"formula": "Zr5Rh4Zn", "space_group": "P4/mmm", "property": "relaxed structure and formation energy", "method": {"name": "r²SCAN", "program": "dft", "known_error": "On alloys and other crystals with few anions or none in our tests, it missed measured formation enthalpies by 0.05 eV per atom and volumes by 1.5% on average. Its competing phases and elements may have used any of our builds. Put on one zero, their energies agreed within 0.13 meV per atom in nine of ten, but about one magnetic run in fifty ended in another state."}, "notes": ["A learned potential took the relaxation's first steps, and DFT finished it. No distortion of lower symmetry was looked for, except any that an order of spins or orbitals brings, so the crystal may be unstable against one.", "The hull is built from a list of measured and predicted phases of these elements, in the same method. Most of those were relaxed by a learned potential and then loosely by DFT, which in a few left the potential's cell as it was.", "In our tests the cohesive energies of 22 transition metals missed by 0.4 eV per atom on average, and a compound carries its elements' errors in proportion.", "The states at the Fermi level are averaged over about 0.1 eV.", "A label such as Zr1 counts that element's sites, in the structure's order.", "The formation energy is relative to ω-Zr (lower in r²SCAN than its usual form), fcc Rh and hcp Zn.", "Our list of phases has no other structure of this formula, so none was compared."], "values": {"formation_energy_eV_per_atom": -0.702, "energy_above_hull_meV_per_atom": 60, "cohesive_energy_eV_per_atom": 5.87, "band_gap_eV": 0.0, "states_at_fermi_level_per_eV_per_atom": 0.78, "unenhanced_sommerfeld_coefficient_mJ_per_K2_per_mol_of_atoms": 1.83, "density_g_per_cm3": 8.71, "volume_Å3_per_atom": 17.78, "magnetic_order": "none", "dimensions_of_bonding": 3, "is_polar": false, "nearest_neighbours_Å": {"Zr–Rh": 2.84, "Zr–Zn": 2.88}, "neighbours": {"Zr1": "8 Rh at 2.84 Å and 6 Zr (2 at 3.16 and 4 at 3.35 Å)", "Zr2": "8 Rh (4 at 2.84 and 4 at 2.85 Å) and 6 Zr (1 at 3.14, 1 at 3.16 and 4 at 3.35 Å)", "Zr3": "4 Rh at 2.84 Å, 4 Zn at 2.88 Å and 6 Zr (1 at 3.14, 1 at 3.27 and 4 at 3.35 Å)", "Rh1": "8 Zr (4 at 2.84 and 4 at 2.85 Å) and 6 Rh (1 at 3.14, 1 at 3.16 and 4 at 3.35 Å)", "Rh2": "8 Zr at 2.84 Å, 5 Rh (1 at 3.16 and 4 at 3.35 Å) and 1 Zn at 3.20 Å", "Zn": "8 Zr at 2.88 Å and 2 Rh at 3.20 Å"}, "shortest_distances_of_other_pairs_Å": {"Zn–Zn": 3.35}, "lowest_mixture_of_other_formulas": [{"formula": "ZrRh", "space_group": "Pnma", "share_of_atoms": 0.8, "formation_energy_eV_per_atom": -0.871, "structure_is_from": "the Materials Project"}, {"formula": "ZrZn", "space_group": "Pm-3m", "share_of_atoms": 0.2, "formation_energy_eV_per_atom": -0.322, "structure_is_from": "the Materials Project"}], "energy_above_that_mixture_meV_per_atom": 60}, "structure": {"cell": {"a": 3.347, "c": 15.871}, "sites": [["Zr", "1a", 0, 0, 0], ["Zr", "2g", 0, 0, 0.1992], ["Zr", "2g", 0, 0, 0.397], ["Rh", "2h", 0.5, 0.5, 0.099], ["Rh", "2h", 0.5, 0.5, 0.2981], ["Zn", "1d", 0.5, 0.5, 0.5]], "relaxed_in": "r²SCAN", "before_relaxation": {"source": "a calculated one from the Alexandria database", "space_group": "P4/mmm", "cell": {"a": 3.354, "c": 16.079}, "sites": [["Zr", "1a", 0, 0, 0], ["Zr", "2g", 0, 0, 0.1996], ["Zr", "2g", 0, 0, 0.3976], ["Rh", "2h", 0.5, 0.5, 0.099], ["Rh", "2h", 0.5, 0.5, 0.2984], ["Zn", "1d", 0.5, 0.5, 0.5]]}}, "notes_on_the_results": {"notes": ["No lower state came from starting with parallel or opposed spins."]}, "run_times": {"relaxation_and_ground_state": ["The learned potential PET-MAD, first guess at the structure, which DFT may not use (10 atoms): 17 s on 4 vCPUs (AMD EPYC).", "r²SCAN single point, 9 runs (10 atoms): from 7 s (256 k-points, light settings) to 29 s (256 k-points, spin-polarised, light settings) on 4 vCPUs (AMD EPYC), summing to 2.5 min.", "r²SCAN single point, 2 runs (20 atoms, 128 k-points, spin-polarised, light settings): 13 to 19 s each on 16 vCPUs (AMD EPYC).", "r²SCAN relaxation (10 atoms, 256 k-points, 5 steps): 10 s on 16 vCPUs (Intel Xeon).", "r²SCAN single point with band energies (10 atoms, 288 k-points, bands at 141 k-points): 10 s on 16 vCPUs (AMD EPYC).", "Together these used 25 vCPU-minutes."]}}